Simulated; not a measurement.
{"formula": "CdIn2Te4", "space_group": "I-4", "property": "the gap in a hybrid whose exact exchange follows the crystal's screening at every distance", "method": {"name": "a range-separated dielectric-dependent hybrid, starting from the crystal as relaxed in r²SCAN+rVV10", "program": "dft", "run_in": "DD-RSH-CAM with spin–orbit coupling", "in_general": "DD-RSH-CAM (Chen et al., 2018, Phys. Rev. Materials 2, 073803) has full exact exchange at short range, and at long range a share 1/ε∞, by r²SCAN. Elements beyond Ni bring spin–orbit coupling, except beside some lanthanides. Zero-point motion is omitted. On 37 semiconductors without O or Cu, at measured cells, its mean error was 0.16 eV, and plain HSE06's 0.22. Many oxides' gaps are 0.5 to 1 eV too wide. The DFT code gives the permittivity, the screening and the levels. Our own scripts fit the range, and find the band edges, taking levels between the k-mesh's points from a like hybrid of shorter range."}, "values": {"band_gap_by_DD-RSH-CAM_in_eV": 1.61, "excess_of_the_least_direct_gap_over_the_band_gap_by_DD-RSH-CAM_in_eV": 0, "electronic_permittivity_by_r²SCAN": 8.45, "inverse_range_of_the_screening_in_Å⁻¹": 1.13}, "structure": {"cell": {"a": 6.292, "c": 12.475}, "sites": [["Cd", "2a", 0, 0, 0], ["In", "2b", 0, 0, 0.5], ["In", "2c", 0, 0.5, 0.25], ["Te", "8g", 0.2236, 0.2721, 0.6376]], "relaxed_in": "r²SCAN+rVV10", "starting_structure": "a measured one from the Crystallography Open Database"}, "notes_on_the_results": {"notes": ["The DFT code calculated the crystal as relaxed in r²SCAN+rVV10, with no atom moved, and made its orbitals self-consistent in the dielectric-dependent hybrid DD-RSH-CAM. Here its share of exact exchange falls from 100% at short range to 11.8% at long range, and the rest is PBE's. The share is half way down when two electrons are 0.42 Å apart.", "The share at long range is the inverse of the electronic permittivity, which by perturbation theory in r²SCAN is 8.45, the mean of the principal values 8.44, 8.44 and 8.48.", "The inverse range, μ = 1.13 Å⁻¹, is fitted to the screening, as calculated at 1032 wavevectors in the random-phase approximation on r²SCAN's bands.", "Band gap in DD-RSH-CAM, with spin–orbit coupling: 1.61 eV, direct, at Γ. Without the coupling the band gap is 1.91 eV. The change that the coupling makes was found on a coarser k-mesh."]}, "run_times": {"this_calculation": ["r²SCAN DFPT permittivity and Born charges with their ground state (7 atoms, 5×5×5 k-mesh, 9×9×9 k-mesh for the density and further k-points of its own for the field's response): 2.1 min on 16 vCPUs (Intel Xeon).", "RPA@r²SCAN dielectric matrix at one q-point with its ground state (7 atoms, 4 k-points, 1,030 empty bands, 150 eV screening cutoff): 32 s on 16 vCPUs (AMD EPYC).", "DD-RSH-CAM single point, 2 runs (7 atoms): 46 s (32 k-points) and 56 s (75 k-points) on 16 vCPUs (AMD EPYC).", "DD-RSH-CAM's screened stand-in single point with band energies, 2 runs (7 atoms): 63 s (32 k-points, bands at 3 k-points) and 71 s (75 k-points, bands at 5 k-points) on 16 vCPUs (AMD EPYC).", "r²SCAN+SOC single point with band energies (7 atoms, 32 k-points, with a search for the band edges over many further k-points): 24 s on 16 vCPUs (Intel Xeon).", "DD-RSH-CAM+SOC single point (7 atoms, 32 k-points): 2.9 min on 16 vCPUs (AMD EPYC).", "Together these used 2.6 vCPU-hours."]}}